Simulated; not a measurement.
{"formula": "Zn2GeSiN4", "space_group": "P2_1", "property": "point defect", "of": {"defect": "P on Si's site"}, "method": {"name": "HSE06 supercell at one k-point, with the atoms held where r²SCAN left them after a search in PBEsol, and corrected for its size", "program": "VASP 6.6.1, with our DFT code for the band gap and the permittivities, and pydefect 0.10.1 for the correction"}, "notes": ["Charges from +1 to −1 were calculated, in a supercell of 64 atoms whose images lie 9.7 Å apart. There, at one mean-value k-point, away from Γ, VASP relaxed ten defect structures with PBEsol, and then, with r²SCAN, the best at each charge that the defect held. A relaxation stops, often at its first step in the second functional, once it is predicted to gain under 4 meV more in the first or 8 meV in the second, and that gain is counted. One that runs out of steps may have up to 50 meV left. The size correction (after Kumagai and Oba) uses a static permittivity of 9.3 to 10.1 by axis.", "Only the nearest neighbours are listed, so longer bonds may be left out.", "The remaining notes are on the crystal's structure and ground state.", "The gap in r²SCAN is typically 20 to 30% too narrow, by our tests."], "caution": "Some of these results are doubtful; see the notes after them.", "structure": {"cell": {"a": 5.343, "b": 5.098, "c": 6.342, "beta": 90.25}, "sites": [["Zn", "2a", 0.0787, 0, 0.3721], ["Zn", "2a", 0.4106, 0.5009, 0.8788], ["Ge", "2a", 0.4245, 0.503, 0.3704], ["Si", "2a", 0.0742, -0.0011, 0.8786], ["N", "2a", 0.0573, 0.3423, 0.9035], ["N", "2a", 0.091, 0.4007, 0.3482], ["N", "2a", 0.3864, 0.8991, 0.8603], ["N", "2a", 0.4361, 0.8653, 0.3879]], "relaxed_in": "r²SCAN", "starting_structure": "a calculated one from the Materials Project"}, "values": {"host_band_gap_eV": 4.16, "stable_charges": [1, 0], "transition_levels": [{"charges": "+1/0", "above_valence_band_eV": 4.12, "below_conduction_band_eV": 0.04, "kind": "shallow donor"}]}, "ground_state": {"method": "r²SCAN", "program": "our DFT code", "energy_above_hull_meV_per_atom": 6, "magnetic_order": "none"}, "notes_on_the_results": {"notes": ["VASP then ran HSE06 on two of the defect's structures and on the perfect cell, with the atoms held. Those are the states that were stable in r²SCAN or might become so, and the hybrid hasn't tested any other charge. The valence-band top is the perfect cell's highest level, moved by r²SCAN's step from its k-point to the true top, and the gap of 4.2 eV is HSE06's by our DFT code.", "As the Fermi level rises through the gap, the defect's charge goes from +1 to 0. (+1/0) is shallow: no deeper state of its electron was found, and a hydrogen-like model with a calculated band mass of 0.28 free-electron masses binds it by roughly 0.04 eV. No negative state was found to be stable in the gap.", "Counting from the valence-band top, the study from r²SCAN's energies, in the same gap, has (+1/0) shallow, about 0.04 eV from the conduction-band bottom by a hydrogen-like model.", "At a charge of +1, it has 4 N at 1.67 Å, where Si had 4 N at 1.75 Å.", "In HSE06 some of the charge is in a band at a charge of 0, so that state is left out.", "These further numbers aren't settled. A state at a charge of 0 isn't counted, since some of the charge is in a band. If it is counted, then by HSE06's own states, at +1 and 0, (+1/0) lies 0.39 eV inside the conduction band. The energy of so spread an electron depends on the cell. At its one k-point, the perfect crystal's lowest empty level lies 0.86 eV above the conduction-band bottom, and the electron gains up to 0.19 eV by exchange with itself.", "A shallow level's depth isn't the hybrid's own, since the model takes its mass and permittivity from the study in r²SCAN. HSE06 often makes so wide a gap too narrow, by a few tenths of an eV or, in the widest, by over 2 eV, so levels may lie further from one edge or both than is given, and one just inside the true gap may be missed."], "on_the_method": {"known_error": "Twenty donors' levels were 0.13 eV from measured ones on average, but the eight deeper than 0.1 eV were 0.3 off and the worst 1.2."}}, "run_times": {"this_property": ["Our DFT code, r²SCAN single point (16 atoms, 54 k-points): 17 s on 4 vCPUs (Intel Xeon Platinum 8259CL).", "Our DFT code, HSE06 single point with band energies (16 atoms, 36 k-points, bands at 3 k-points): 67 s on 16 vCPUs (Intel Xeon).", "Our DFT code, r²SCAN single point with band energies (16 atoms, 108 k-points, bands at 4 k-points): 25 s on 4 vCPUs (Intel Xeon 6975P-C).", "Our DFT code, r²SCAN DFPT Γ-point phonons, permittivity and Born charges with their ground state (16 atoms, 54 k-points, further k-points of its own for the field's response): 1.7 min on 4 vCPUs (Intel Xeon 6975P-C).", "pydefect, finite-size charge corrections, 13 runs: 1 to 3 s each on 4 vCPUs (AMD EPYC), summing to 28 s.", "Its runs, timed or not, include those on the perfect crystal, and the semilocal search for the defect's structures."]}}